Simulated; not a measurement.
{"material": "amorphous Al₀.₅Ga₀.₅O₁.₂₉N₀.₁₄ on Si", "family": "amorphous insulators on silicon, germanium and other cubic channels", "design": {"channel": "Si", "host": "Ga", "guest": "Al", "share": 0.5, "nitrogen": 0.1}, "what": "one periodic stack of amorphous Al₀.₅Ga₀.₅O₁.₂₉N₀.₁₄ and Si(001), with two interfaces", "formula": "Al29Ga29N10O88Si88", "method": "A stack is periodic, with two abrupt interfaces on Si(001), and has no native oxide, interlayer, hydrogen or fixed charge. The insulator has just enough extra anions to take the electrons of the faces' cut bonds. The insulator was melted and quenched between the faces by the learned potential PET-MAD, with every mass set to 25 u, under restraints that keep the channel whole, its back bonds free of anions, the anions apart and the film unpolarised. Then r²SCAN relaxed it for up to about eight steps at one k-point, with the channel's inner planes held, and lined up the two sides by the potentials at their atoms. The insulator's edges are medians over 6 cells of the glass alone, which PET-MAD quenched and r²SCAN relaxed. They are from PBE0 with 1/ε∞ of exact exchange, in one snapshot of PET-MAD's zero-point and 300 K vibrations. The channel's edges are HSE06's at r²SCAN's lattice, with the valence edge raised as spin–orbit coupling raises r²SCAN's. The code is our DFT code, but for the channel's lattice and spin–orbit shift and the glass's ε∞, which are VASP's.", "check_against_measurements": {"summary": "This method failed its check, against internal photoemission from one group on 12 channels and photoemission from seven groups on silicon. Between channels, a change in the insulator's conduction edge over the channel's valence edge was 0.68 eV off (root mean square), where 0.5 was allowed and predicting no change gives 0.70. A change of insulator was 0.69 eV off for electrons, against 0.64, and 0.87 for holes, against 0.92. Without silica, both were about twice as far off as predicting no change. Against internal photoemission, the conduction edges of insulators other than silica lay 0.5 eV too low on silicon, on average, and 0.5 eV too high on germanium. Barriers for holes were 0.7 eV too high on average, and Al₂O₃'s and HfO₂'s on silicon 0.9 to 2.3 eV too high. Nine of the alloy channels weren't compared, SiGe among them. The channel's gap, which the barrier for electrons subtracts, is unchecked, as are the density, the permittivity and the bonds.", "properties": {}}, "caveats": ["The potential feels no long-range field, and it sets where the ions near the interface end up, and so the interface's dipole. Melting eight pairs again in r²SCAN moved their mean barriers by up to 0.7 eV, and the standard errors leave that out.", "A stack has a gap if r²SCAN gives it over 0.3 eV at its one k-point. The others are averaged in, and the mean is unsound if they are the majority.", "By our own rule, a cell is partly crystallised if its cations' strongest Bragg peak is over half a perfect crystal's. Glassy ones have 0.15 to 0.4 of it, and some lie between.", "The hybrid's gaps of these glasses can miss those of real films by about 2 eV either way. Silica's is 9.9 eV against a measured 8.9 (Afanas'ev and Stesmans, 2000)."], "against_photoemission": "This very pair wasn't compared. In the check's Al₂O₃ on Si, the insulator's conduction edge over the channel's valence edge is 1.37 eV below the median of 4 series of measurements (whose values span 0.6 eV), and the barrier for holes is 1.87 eV above the median of 6 series of measurements (whose values span 1.0 eV). In the check's Al₂Hf₂O₇ on Si, the insulator's conduction edge over the channel's valence edge is 0.76 eV below one group's measured value, and the barrier for holes is 1.77 eV above one group's measured value. In the check's AlLaO₃ on Si, the insulator's conduction edge over the channel's valence edge is within 0.1 eV of one group's measured value, and the barrier for holes is 0.36 eV above what follows from that group's gap of the insulator. Nitrogen moves the valence edge, and this design may miss by another amount.", "this_stack": {"electron_barrier_ev": 0.662, "hole_barrier_ev": 3.539, "r2scan_gap_at_one_k_point_ev": 0.841}, "mean_of_all_stacks": {"electron_barrier_ev": null, "hole_barrier_ev": null, "percent_with_a_gap": 30.0}, "partly_crystallised": false, "strongest_bragg_peak_of_the_cations": 0.311, "mean_atom_of_the_channel_faces": {"bonds_to_insulator_anions": 2.0, "bonds_to_insulator_cations": 0.0, "bonds_along_the_face": 0.0, "share_with_under_four_bonds": 0.0}, "largest_force_left_ev_angstrom": 0.082, "quench_ps": 14.4, "structure_from_learned_potential": {"lattice_angstrom": [[10.88, 0.0, 0.0], [0.0, 10.88, 0.0], [0.0, 0.0, 33.017]], "sites_fractional": [["Si", 0.0268, 0.0302, 0.4122], ["Si", 0.2379, 0.2331, 0.4182], ["Si", 0.9751, 0.4739, 0.4152], ["Si", 0.2692, 0.7704, 0.4078], ["Si", 0.4742, 0.9766, 0.4082], ["Si", 0.7705, 0.2658, 0.4146], ["Si", 0.5008, 0.5275, 0.4147], ["Si", 0.7127, 0.7329, 0.417], ["Si", 0.1246, 0.3719, 0.3744], ["Si", 0.3699, 0.1286, 0.3719], ["Si", 0.1235, 0.8813, 0.3706], ["Si", 0.3721, 0.6262, 0.368], ["Si", 0.6186, 0.3758, 0.3765], ["Si", 0.8796, 0.1313, 0.3711], ["Si", 0.6237, 0.8724, 0.3699], ["Si", 0.8681, 0.6261, 0.3765], ["Si", 0.0031, 0.2528, 0.3295], ["Si", 0.2507, 0.0013, 0.3291], ["Si", 0.9954, 0.7489, 0.3322], ["Si", 0.2456, 0.4962, 0.3305], ["Si", 0.5001, 0.2517, 0.3317], ["Si", 0.7526, 0.0014, 0.3309], ["Si", 0.5003, 0.7496, 0.328], ["Si", 0.746, 0.5004, 0.3325], ["Si", 0.125, 0.125, 0.2883], ["Si", 0.375, 0.375, 0.2883], ["Si", 0.125, 0.625, 0.2883], ["Si", 0.375, 0.875, 0.2883], ["Si", 0.625, 0.125, 0.2883], ["Si", 0.875, 0.375, 0.2883], ["Si", 0.625, 0.625, 0.2883], ["Si", 0.875, 0.875, 0.2883], ["Si", 0.0, 0.0, 0.2471], ["Si", 0.25, 0.25, 0.2471], ["Si", 0.0, 0.5, 0.2471], ["Si", 0.25, 0.75, 0.2471], ["Si", 0.5, 0.0, 0.2471], ["Si", 0.75, 0.25, 0.2471], ["Si", 0.5, 0.5, 0.2471], ["Si", 0.75, 0.75, 0.2471], ["Si", 0.125, 0.375, 0.2059], ["Si", 0.375, 0.125, 0.2059], ["Si", 0.125, 0.875, 0.2059], ["Si", 0.375, 0.625, 0.2059], ["Si", 0.625, 0.375, 0.2059], ["Si", 0.875, 0.125, 0.2059], ["Si", 0.625, 0.875, 0.2059], ["Si", 0.875, 0.625, 0.2059], ["Si", 0.0, 0.25, 0.1648], ["Si", 0.25, 0.0, 0.1648], ["Si", 0.0, 0.75, 0.1648], ["Si", 0.25, 0.5, 0.1648], ["Si", 0.5, 0.25, 0.1648], ["Si", 0.75, 0.0, 0.1648], ["Si", 0.5, 0.75, 0.1648], ["Si", 0.75, 0.5, 0.1648], ["Si", 0.125, 0.125, 0.1236], ["Si", 0.375, 0.375, 0.1236], ["Si", 0.125, 0.625, 0.1236], ["Si", 0.375, 0.875, 0.1236], ["Si", 0.625, 0.125, 0.1236], ["Si", 0.875, 0.375, 0.1236], ["Si", 0.625, 0.625, 0.1236], ["Si", 0.875, 0.875, 0.1236], ["Si", 0.0021, 0.9955, 0.0801], ["Si", 0.2576, 0.2442, 0.0807], ["Si", 0.0048, 0.4967, 0.0856], ["Si", 0.2511, 0.7489, 0.0819], ["Si", 0.4971, 0.0052, 0.0812], ["Si", 0.7533, 0.2423, 0.0819], ["Si", 0.5015, 0.4974, 0.081], ["Si", 0.7487, 0.752, 0.0824], ["Si", 0.132, 0.3774, 0.0446], ["Si", 0.3778, 0.1237, 0.0339], ["Si", 0.1287, 0.8688, 0.0379], ["Si", 0.3749, 0.6242, 0.0399], ["Si", 0.622, 0.3617, 0.0413], ["Si", 0.8755, 0.1159, 0.038], ["Si", 0.6291, 0.8852, 0.0413], ["Si", 0.8746, 0.6151, 0.0466], ["Si", 0.9926, 0.2693, 0.0054], ["Si", 0.266, 0.9768, 0.9935], ["Si", 0.0157, 0.7104, 0.0048], ["Si", 0.2357, 0.5097, 0.9992], ["Si", 0.5292, 0.229, 0.9913], ["Si", 0.7336, 0.0114, 0.9922], ["Si", 0.4827, 0.778, 0.0046], ["Si", 0.7744, 0.4669, 0.0065], ["O", 0.7248, 0.6909, 0.9035], ["Ga", 0.7775, 0.0149, 0.5523], ["O", 0.306, 0.1735, 0.822], ["O", 0.4212, 0.2421, 0.6852], ["Ga", 0.8964, 0.3917, 0.6035], ["Al", 0.0739, 0.4404, 0.7747], ["O", 0.7225, 0.1925, 0.4539], ["O", 0.1904, 0.8996, 0.5261], ["O", 0.1239, 0.6108, 0.9833], ["Ga", 0.598, 0.1372, 0.485], ["O", 0.2108, 0.7023, 0.7468], ["Ga", 0.4599, 0.8594, 0.9236], ["O", 0.7944, 0.9821, 0.6076], ["O", 0.3373, 0.7987, 0.5823], ["O", 0.2707, 0.9302, 0.7825], ["Al", 0.0477, 0.8499, 0.5366], ["N", 0.7308, 0.5126, 0.9609], ["Al", 0.8344, 0.7885, 0.9287], ["Al", 0.4018, 0.3714, 0.4941], ["Ga", 0.4476, 0.5907, 0.8635], ["O", 0.2318, 0.7054, 0.4502], ["Al", 0.3386, 0.7634, 0.778], ["N", 0.7815, 0.935, 0.9504], ["O", 0.3802, 0.872, 0.9802], ["Ga", 0.4731, 0.2539, 0.7352], ["O", 0.4931, 0.1237, 0.7682], ["Al", 0.886, 0.8132, 0.836], ["N", 0.2139, 0.5995, 0.522], ["O", 0.8861, 0.371, 0.9943], ["O", 0.4865, 0.2915, 0.9491], ["Al", 0.1908, 0.4605, 0.8644], ["Al", 0.9387, 0.5656, 0.6835], ["Ga", 0.6406, 0.8991, 0.795], ["O", 0.4276, 0.5068, 0.4593], ["O", 0.4157, 0.364, 0.7734], ["O", 0.1311, 0.1289, 0.4299], ["Al", 0.235, 0.7594, 0.8753], ["Al", 0.7126, 0.4175, 0.7259], ["N", 0.9001, 0.1472, 0.7272], ["O", 0.8695, 0.2872, 0.9059], ["O", 0.5204, 0.9849, 0.8316], ["O", 0.7237, 0.9164, 0.6915], ["O", 0.7083, 0.7274, 0.6476], ["O", 0.55, 0.7458, 0.9602], ["Al", 0.7624, 0.271, 0.8633], ["Ga", 0.8385, 0.4495, 0.9208], ["O", 0.2448, 0.7285, 0.8225], ["O", 0.525, 0.0089, 0.4547], ["O", 0.5256, 0.9248, 0.6246], ["Al", 0.1346, 0.9332, 0.8131], ["O", 0.4956, 0.8157, 0.7772], ["Ga", 0.6819, 0.8911, 0.6369], ["O", 0.2956, 0.4538, 0.9592], ["O", 0.7347, 0.4278, 0.5844], ["O", 0.7181, 0.7645, 0.7637], ["O", 0.3862, 0.0538, 0.5529], ["O", 0.269, 0.5232, 0.598], ["N", 0.9298, 0.2532, 0.6338], ["Ga", 0.9268, 0.2659, 0.6896], ["Al", 0.6486, 0.1767, 0.7891], ["O", 0.2907, 0.322, 0.538], ["Ga", 0.5485, 0.2764, 0.6527], ["O", 0.9058, 0.9328, 0.5289], ["Ga", 0.8388, 0.0135, 0.9023], ["Ga", 0.7048, 0.6005, 0.6079], ["O", 0.8809, 0.5475, 0.6315], ["Al", 0.4052, 0.2084, 0.5561], ["O", 0.9489, 0.7287, 0.9607], ["O", 0.606, 0.6289, 0.427], ["O", 0.4996, 0.012, 0.9138], ["O", 0.3961, 0.7514, 0.887], ["Ga", 0.6345, 0.3103, 0.5596], ["O", 0.3083, 0.7561, 0.6682], ["O", 0.6816, 0.1626, 0.6644], ["Ga", 0.4038, 0.823, 0.633], ["O", 0.3161, 0.2871, 0.4558], ["O", 0.0889, 0.5969, 0.6749], ["Ga", 0.3807, 0.6329, 0.5011], ["Al", 0.7155, 0.7546, 0.7043], ["Al", 0.6266, 0.6163, 0.9387], ["O", 0.988, 0.5779, 0.767], ["Ga", 0.4149, 0.31, 0.8277], ["O", 0.4455, 0.7989, 0.5079], ["O", 0.5081, 0.5409, 0.9156], ["O", 0.3746, 0.8704, 0.4207], ["O", 0.7211, 0.12, 0.8837], ["Al", 0.8331, 0.6361, 0.7671], ["O", 0.1885, 0.4352, 0.7402], ["O", 0.0694, 0.238, 0.9657], ["O", 0.2093, 0.0151, 0.9508], ["O", 0.7904, 0.6785, 0.5672], ["O", 0.1438, 0.7941, 0.9213], ["O", 0.5773, 0.631, 0.8302], ["O", 0.6487, 0.2817, 0.7467], ["Al", 0.1117, 0.6449, 0.4791], ["Ga", 0.5908, 0.8676, 0.4861], ["N", 0.3663, 0.4299, 0.8662], ["O", 0.3571, 0.5318, 0.6972], ["N", 0.1325, 0.3056, 0.8743], ["O", 0.9561, 0.96, 0.4477], ["Ga", 0.3893, 0.0355, 0.7997], ["O", 0.8495, 0.6672, 0.712], ["O", 0.0155, 0.4687, 0.5688], ["O", 0.7064, 0.037, 0.7672], ["Al", 0.3348, 0.4865, 0.7493], ["O", 0.9205, 0.8495, 0.8876], ["Al", 0.5703, 0.6596, 0.7699], ["O", 0.062, 0.7465, 0.5797], ["Ga", 0.7522, 0.0685, 0.7137], ["O", 0.9991, 0.7505, 0.4956], ["Al", 0.2264, 0.6428, 0.6949], ["O", 0.8703, 0.3719, 0.4284], ["O", 0.8721, 0.4212, 0.7065], ["O", 0.6475, 0.9994, 0.5184], ["O", 0.9714, 0.5395, 0.9099], ["O", 0.5747, 0.6731, 0.7125], ["O", 0.5295, 0.5823, 0.62], ["N", 0.5244, 0.2617, 0.5152], ["O", 0.1951, 0.5999, 0.892], ["O", 0.5695, 0.2278, 0.8396], ["O", 0.7524, 0.1822, 0.5675], ["O", 0.1433, 0.5152, 0.8166], ["Al", 0.1182, 0.9531, 0.9114], ["Ga", 0.1834, 0.4484, 0.5525], ["Ga", 0.4334, 0.4738, 0.5883], ["Ga", 0.1375, 0.2113, 0.8284], ["O", 0.7584, 0.9061, 0.8351], ["O", 0.0453, 0.0718, 0.809], ["Ga", 0.5094, 0.5641, 0.6769], ["O", 0.7363, 0.4354, 0.8709], ["O", 0.703, 0.5302, 0.7642], ["O", 0.6137, 0.4251, 0.6817], ["Ga", 0.222, 0.6786, 0.5755], ["Al", 0.5695, 0.0766, 0.8717], ["Ga", 0.797, 0.151, 0.6224], ["Al", 0.4105, 0.4127, 0.9243], ["Ga", 0.9415, 0.6285, 0.5819], ["O", 0.001, 0.067, 0.9049], ["O", 0.4116, 0.6064, 0.7747], ["Ga", 0.7241, 0.594, 0.8534], ["O", 0.0376, 0.5242, 0.4562], ["O", 0.8453, 0.6601, 0.8235], ["O", 0.456, 0.506, 0.533], ["Ga", 0.033, 0.2376, 0.9122], ["N", 0.7338, 0.8023, 0.4632], ["O", 0.8001, 0.219, 0.8127], ["O", 0.6363, 0.1252, 0.983], ["Al", 0.3416, 0.9075, 0.5401], ["Al", 0.9298, 0.169, 0.7817], ["O", 0.1907, 0.9285, 0.8637], ["Al", 0.0783, 0.6428, 0.9279], ["O", 0.033, 0.2929, 0.7888], ["Al", 0.1139, 0.6676, 0.7915], ["Al", 0.8837, 0.858, 0.479], ["N", 0.4931, 0.3049, 0.5978], ["O", 0.0259, 0.8109, 0.8065]]}, "structure_after_r2scan": {"lattice_angstrom": [[10.88, 0.0, 0.0], [0.0, 10.88, 0.0], [0.0, 0.0, 33.017]], "sites_fractional": [["Si", 0.0275, 0.0337, 0.4114], ["Si", 0.2383, 0.2357, 0.4166], ["Si", 0.976, 0.4765, 0.4133], ["Si", 0.2734, 0.7704, 0.407], ["Si", 0.4758, 0.9787, 0.4062], ["Si", 0.7723, 0.2689, 0.4136], ["Si", 0.5036, 0.5302, 0.4124], ["Si", 0.7136, 0.7358, 0.415], ["Si", 0.1251, 0.374, 0.3738], ["Si", 0.3705, 0.1309, 0.3713], ["Si", 0.1236, 0.8813, 0.3715], ["Si", 0.3727, 0.6267, 0.3667], ["Si", 0.6198, 0.3768, 0.376], ["Si", 0.8799, 0.1332, 0.3707], ["Si", 0.6256, 0.8752, 0.3688], ["Si", 0.869, 0.6284, 0.3758], ["Si", 0.004, 0.2537, 0.329], ["Si", 0.2509, 0.0008, 0.3292], ["Si", 0.9969, 0.7499, 0.3318], ["Si", 0.2459, 0.4963, 0.3297], ["Si", 0.5013, 0.2527, 0.331], ["Si", 0.7544, 0.0034, 0.3301], ["Si", 0.5015, 0.7513, 0.3274], ["Si", 0.7469, 0.5013, 0.332], ["Si", 0.125, 0.125, 0.2883], ["Si", 0.375, 0.375, 0.2883], ["Si", 0.125, 0.625, 0.2883], ["Si", 0.375, 0.875, 0.2883], ["Si", 0.625, 0.125, 0.2883], ["Si", 0.875, 0.375, 0.2883], ["Si", 0.625, 0.625, 0.2883], ["Si", 0.875, 0.875, 0.2883], ["Si", 0.0, 0.0, 0.2471], ["Si", 0.25, 0.25, 0.2471], ["Si", 0.0, 0.5, 0.2471], ["Si", 0.25, 0.75, 0.2471], ["Si", 0.5, 0.0, 0.2471], ["Si", 0.75, 0.25, 0.2471], ["Si", 0.5, 0.5, 0.2471], ["Si", 0.75, 0.75, 0.2471], ["Si", 0.125, 0.375, 0.2059], ["Si", 0.375, 0.125, 0.2059], ["Si", 0.125, 0.875, 0.2059], ["Si", 0.375, 0.625, 0.2059], ["Si", 0.625, 0.375, 0.2059], ["Si", 0.875, 0.125, 0.2059], ["Si", 0.625, 0.875, 0.2059], ["Si", 0.875, 0.625, 0.2059], ["Si", 0.0, 0.25, 0.1648], ["Si", 0.25, 0.0, 0.1648], ["Si", 0.0, 0.75, 0.1648], ["Si", 0.25, 0.5, 0.1648], ["Si", 0.5, 0.25, 0.1648], ["Si", 0.75, 0.0, 0.1648], ["Si", 0.5, 0.75, 0.1648], ["Si", 0.75, 0.5, 0.1648], ["Si", 0.125, 0.125, 0.1236], ["Si", 0.375, 0.375, 0.1236], ["Si", 0.125, 0.625, 0.1236], ["Si", 0.375, 0.875, 0.1236], ["Si", 0.625, 0.125, 0.1236], ["Si", 0.875, 0.375, 0.1236], ["Si", 0.625, 0.625, 0.1236], ["Si", 0.875, 0.875, 0.1236], ["Si", 0.0005, 0.9969, 0.0801], ["Si", 0.2564, 0.2459, 0.0808], ["Si", 0.0041, 0.4975, 0.0854], ["Si", 0.2497, 0.7494, 0.0817], ["Si", 0.4964, 0.0054, 0.0812], ["Si", 0.7518, 0.2434, 0.0818], ["Si", 0.5009, 0.4974, 0.0809], ["Si", 0.7484, 0.7522, 0.0824], ["Si", 0.1299, 0.3775, 0.0441], ["Si", 0.3761, 0.1248, 0.0339], ["Si", 0.1255, 0.8695, 0.0375], ["Si", 0.3726, 0.6227, 0.0394], ["Si", 0.6209, 0.3629, 0.0406], ["Si", 0.8733, 0.1172, 0.0378], ["Si", 0.6277, 0.8845, 0.0413], ["Si", 0.8723, 0.6146, 0.046], ["Si", 0.9901, 0.2702, 0.005], ["Si", 0.2646, 0.9777, 0.9939], ["Si", 0.0122, 0.7114, 0.0044], ["Si", 0.2316, 0.5107, 0.9986], ["Si", 0.5259, 0.2294, 0.9914], ["Si", 0.7291, 0.0137, 0.993], ["Si", 0.4801, 0.778, 0.0049], ["Si", 0.7739, 0.4669, 0.0058], ["O", 0.7168, 0.6926, 0.9027], ["Ga", 0.777, 0.0169, 0.551], ["O", 0.2987, 0.1796, 0.8201], ["O", 0.4172, 0.243, 0.6833], ["Ga", 0.8942, 0.3933, 0.6027], ["Al", 0.0665, 0.4432, 0.7743], ["O", 0.7247, 0.1976, 0.4536], ["O", 0.1915, 0.8979, 0.5254], ["O", 0.1198, 0.6124, 0.9824], ["Ga", 0.5985, 0.1398, 0.4834], ["O", 0.2021, 0.7067, 0.7461], ["Ga", 0.457, 0.8595, 0.924], ["O", 0.7885, 0.9837, 0.6064], ["O", 0.34, 0.8005, 0.5808], ["O", 0.2632, 0.9328, 0.7819], ["Al", 0.0476, 0.8505, 0.5352], ["N", 0.7288, 0.5145, 0.9602], ["Al", 0.8271, 0.79, 0.9288], ["Al", 0.4026, 0.3749, 0.4924], ["Ga", 0.4409, 0.5924, 0.864], ["O", 0.2421, 0.705, 0.4508], ["Al", 0.3302, 0.7662, 0.7776], ["N", 0.7766, 0.937, 0.9509], ["O", 0.3782, 0.8729, 0.9803], ["Ga", 0.467, 0.2549, 0.7336], ["O", 0.4842, 0.1249, 0.7664], ["Al", 0.8767, 0.8144, 0.8357], ["N", 0.2119, 0.6009, 0.521], ["O", 0.885, 0.3718, 0.9919], ["O", 0.4813, 0.2921, 0.9491], ["Al", 0.1832, 0.4636, 0.8641], ["Al", 0.9325, 0.5664, 0.6836], ["Ga", 0.6315, 0.9, 0.7936], ["O", 0.4302, 0.5081, 0.457], ["O", 0.4119, 0.3674, 0.7716], ["O", 0.1317, 0.1322, 0.4288], ["Al", 0.23, 0.7623, 0.875], ["Al", 0.7051, 0.4178, 0.7247], ["N", 0.8943, 0.148, 0.7265], ["O", 0.8659, 0.2876, 0.9047], ["O", 0.5141, 0.9897, 0.8299], ["O", 0.7189, 0.918, 0.6906], ["O", 0.7006, 0.7303, 0.6463], ["O", 0.5463, 0.745, 0.96], ["Al", 0.7584, 0.2721, 0.8623], ["Ga", 0.8356, 0.4502, 0.9203], ["O", 0.237, 0.7316, 0.8219], ["O", 0.5268, 0.0118, 0.4529], ["O", 0.5189, 0.9326, 0.6263], ["Al", 0.128, 0.9352, 0.8131], ["O", 0.4873, 0.8165, 0.7762], ["Ga", 0.676, 0.8943, 0.6362], ["O", 0.2875, 0.4554, 0.9576], ["O", 0.7339, 0.4295, 0.5826], ["O", 0.7089, 0.765, 0.7619], ["O", 0.3868, 0.0554, 0.5506], ["O", 0.269, 0.526, 0.5963], ["N", 0.9269, 0.2543, 0.6329], ["Ga", 0.92, 0.2661, 0.6887], ["Al", 0.6406, 0.1778, 0.7882], ["O", 0.2891, 0.3239, 0.537], ["Ga", 0.5441, 0.2782, 0.6508], ["O", 0.9059, 0.9339, 0.5284], ["Ga", 0.836, 0.017, 0.9039], ["Ga", 0.7029, 0.6021, 0.6071], ["O", 0.8768, 0.5483, 0.6312], ["Al", 0.4038, 0.2104, 0.5543], ["O", 0.9443, 0.7294, 0.96], ["O", 0.6063, 0.633, 0.4253], ["O", 0.4968, 0.011, 0.9125], ["O", 0.3914, 0.7538, 0.8864], ["Ga", 0.6342, 0.3113, 0.558], ["O", 0.294, 0.764, 0.6655], ["O", 0.6781, 0.1656, 0.6627], ["Ga", 0.3958, 0.8317, 0.6324], ["O", 0.3151, 0.291, 0.4546], ["O", 0.0816, 0.6006, 0.6747], ["Ga", 0.3758, 0.6363, 0.497], ["Al", 0.7074, 0.7564, 0.7033], ["Al", 0.6214, 0.6152, 0.9384], ["O", 0.98, 0.5805, 0.7659], ["Ga", 0.4095, 0.3141, 0.8266], ["O", 0.4451, 0.8014, 0.5059], ["O", 0.5035, 0.5392, 0.915], ["O", 0.3786, 0.8711, 0.4192], ["O", 0.7185, 0.1198, 0.882], ["Al", 0.8241, 0.6375, 0.7662], ["O", 0.1818, 0.436, 0.74], ["O", 0.0665, 0.2369, 0.9652], ["O", 0.2115, 0.0162, 0.9505], ["O", 0.7913, 0.6806, 0.5673], ["O", 0.1364, 0.7975, 0.92], ["O", 0.5691, 0.6287, 0.8291], ["O", 0.6426, 0.2814, 0.7452], ["Al", 0.113, 0.6476, 0.4777], ["Ga", 0.5912, 0.8702, 0.4842], ["N", 0.3595, 0.4321, 0.8653], ["O", 0.3487, 0.538, 0.6957], ["N", 0.1268, 0.3079, 0.8735], ["O", 0.9555, 0.9678, 0.4476], ["Ga", 0.3807, 0.0399, 0.7991], ["O", 0.8409, 0.6682, 0.7108], ["O", 0.0143, 0.4702, 0.5685], ["O", 0.6968, 0.0382, 0.7658], ["Al", 0.3279, 0.4881, 0.7477], ["O", 0.9088, 0.8519, 0.8869], ["Al", 0.5616, 0.6606, 0.7689], ["O", 0.0624, 0.7465, 0.5783], ["Ga", 0.7468, 0.0693, 0.7133], ["O", 0.0012, 0.7552, 0.4931], ["Al", 0.2188, 0.6502, 0.694], ["O", 0.8727, 0.3743, 0.4274], ["O", 0.8649, 0.4219, 0.7056], ["O", 0.648, 0.0011, 0.5171], ["O", 0.9675, 0.5412, 0.908], ["O", 0.5655, 0.6759, 0.7108], ["O", 0.5276, 0.5813, 0.6182], ["N", 0.524, 0.2639, 0.5139], ["O", 0.1903, 0.6035, 0.8912], ["O", 0.5635, 0.2293, 0.8382], ["O", 0.7533, 0.1843, 0.5661], ["O", 0.1343, 0.5186, 0.8162], ["Al", 0.1186, 0.9577, 0.9115], ["Ga", 0.1822, 0.4507, 0.5513], ["Ga", 0.4322, 0.4751, 0.5857], ["Ga", 0.1303, 0.2142, 0.8277], ["O", 0.7486, 0.9049, 0.8329], ["O", 0.0394, 0.0742, 0.8083], ["Ga", 0.5024, 0.5659, 0.6752], ["O", 0.7322, 0.436, 0.8697], ["O", 0.694, 0.5316, 0.7624], ["O", 0.6068, 0.4269, 0.6805], ["Ga", 0.2237, 0.6813, 0.5736], ["Al", 0.5663, 0.0763, 0.8708], ["Ga", 0.7943, 0.1521, 0.6212], ["Al", 0.4043, 0.4119, 0.924], ["Ga", 0.9417, 0.6297, 0.5821], ["O", 0.999, 0.0681, 0.9042], ["O", 0.4028, 0.6089, 0.773], ["Ga", 0.7164, 0.5953, 0.8532], ["O", 0.0411, 0.5285, 0.4536], ["O", 0.8361, 0.6615, 0.8222], ["O", 0.4518, 0.509, 0.5305], ["Ga", 0.0296, 0.2394, 0.9121], ["N", 0.7346, 0.8065, 0.4613], ["O", 0.793, 0.2202, 0.8114], ["O", 0.6334, 0.127, 0.9818], ["Al", 0.3435, 0.9085, 0.5382], ["Al", 0.9236, 0.1705, 0.781], ["O", 0.1876, 0.9323, 0.8631], ["Al", 0.0726, 0.6455, 0.9273], ["O", 0.0253, 0.2957, 0.7881], ["Al", 0.1057, 0.6708, 0.7912], ["Al", 0.8838, 0.8623, 0.4777], ["N", 0.4926, 0.3069, 0.5957], ["O", 0.0179, 0.8135, 0.8064]]}, "definitions": "The barrier for holes is the channel's valence edge less the insulator's, and that for electrons is the insulator's conduction edge less the channel's. By our own rule, the glass's valence edge passes over one filled level for every 20 anions, which in oxides usually puts it 0.2 to 0.7 eV under the highest, and with nitrogen can put it further. Its conduction edge passes over up to as many empty levels that are spread over fewer than ten atoms.", "notes_on_the_results": {"why_null": "Most of this design's stacks have no gap, so charge can cross their interfaces and pin the line-up. The mean barriers are left null, as are those of each stack with no gap."}, "run_times": ["r²SCAN and HSE06 on the channel's crystal in our DFT code (8 atoms): 26 s on 16 vCPUs (Intel Xeon).", "melt, quench and vibrations of the glass with PET-MAD, 6 runs (126 atoms): 3,796 to 3,954 s each on 4 vCPUs (AMD EPYC).", "r²SCAN relaxation of the glass in our DFT code, 6 runs (126 atoms): 141 to 302 s each on 16 vCPUs (AMD EPYC).", "levels of the glass in our DFT code, once with HSE06 and twice with dielectric-dependent PBE0, 6 runs (126 atoms): 407 to 602 s each on 16 vCPUs (AMD EPYC).", "melt and quench of the insulator on the channel with PET-MAD, 10 runs (244 atoms): 1,131 to 1,887 s each on 16 vCPUs (AMD EPYC, Intel Xeon).", "r²SCAN relaxation of the stack in our DFT code, 10 runs (244 atoms): 132 to 351 s each on 16 vCPUs (AMD EPYC, Intel Xeon)."]}